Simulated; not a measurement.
{"formula": "Ni5Ir2Zn", "space_group": "Fmm2", "property": "magnetic ground state among collinear orders", "method": {"name": "r²SCAN", "program": "dft", "known_error": "On metals of V to Ni other than oxides and halides in our tests, it told rightly whether a magnet has a net moment or is an antiferromagnet in 82 of 96, made strong magnets' net moments 14% too large on average, and gave moments to 13 of 22 that have no magnetic order. Its competing phases and elements may have used any of our builds. Put on one zero, their energies agreed within 0.13 meV per atom in nine of ten, but about one magnetic run in fifty ended in another state."}, "notes": ["The moments are spins alone, and a site's is that within a sphere whose radius is about 0.4 of its atom's shortest bond.", "A label such as Ni1 counts that element's sites, in the structure's order.", "The values with spin–orbit coupling rest on a further run, with no atom moved and the spins started along c. All the others leave it out.", "Moments that are too large can reverse the polarisation's sign, as they do in iron.", "In our tests r²SCAN made most magnetic metals' net moments too large, a few by over half. A weak moment can be several times too large, and even a large one may not be real."], "caution": "Some of these results are doubtful; see the notes after them.", "values": {"magnetic_order": "ferromagnetic", "kind_of_order_is_decided_in_this_method": true, "net_moment_μB_per_formula_unit": 3.75, "magnetisation_T": 0.46, "site_moments_μB": {"Ni1": 0.77, "Ni2": 0.45, "Ni3": 0.68, "Ir": 0.49}, "spin_polarisation_at_fermi_level_percent": -45, "with_spin_orbit": {"sizes_of_spin_moments_μB": {"Ni": {"from": 0.44, "to": 0.78}, "Ir": 0.46}, "net_spin_moment_μB_per_formula_unit": 3.67}, "without_it_on_the_same_k_points": {"sizes_of_spin_moments_μB": {"Ni": {"from": 0.46, "to": 0.8}, "Ir": 0.53}, "net_spin_moment_μB_per_formula_unit": 3.98}, "list_of_orders": [{"order": "parallel spins", "energy_meV_per_magnetic_atom": 0}, {"order": "spins opposed in none of the Ni1–Ni3 pairs at 2.53 Å, none at 2.57 Å and all of the Ni3–Ni3 pairs at 4.17 Å (0.4 to 0.6 μB on only 3/5 of the Ni and 0.1 μB on Ir)", "energy_meV_per_magnetic_atom": 17.3}, {"order": "spins opposed in none of the Ni1–Ni3 pairs at 2.53 Å, all at 2.57 Å and none of the Ni3–Ni3 pairs at 4.17 Å (0.4 μB on Ni and 0.1 μB on Ir)", "energy_meV_per_magnetic_atom": 18.9}]}, "structure": {"cell": {"a": 5.186, "b": 8.345, "c": 8.788}, "sites": [["Ni", "4a", 0, 0, 0], ["Ni", "8b", 0.25, 0.25, 0.0804], ["Ni", "8d", 0.2459, 0, 0.2492], ["Ir", "8c", 0, 0.2453, 0.8284], ["Zn", "4a", 0, 0, 0.5051]], "relaxed_in": "r²SCAN", "starting_structure": "a calculated one from the Alexandria database"}, "ground_state": {"method": "r²SCAN", "program": "dft", "energy_above_hull_meV_per_atom": 39}, "notes_on_the_results": {"notes": ["By their coarse meshes of k-points, the list's energies can be several meV off.", "The polarisation is averaged over about 0.1 eV, and is negative since it favours the minority spin.", "This is the lowest state found from 18 collinear starts. The list's distances and energies, per Ni or Ir atom, are from rougher runs with fewer k-points, on the structure relaxed from parallel spins. With the two compared states relaxed and with the full k-points, the best other state lies 18.5 meV per Ni or Ir atom higher. The list leaves out further states, from +21 up."]}}